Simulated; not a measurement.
{"formula": "Ba5Se4S", "space_group": "Immm", "property": "lattice thermal conductivity", "of": {"temperature_K": 600}, "method": {"name": "the phonons' Boltzmann equation with three-phonon, four-phonon and isotope scattering, and wave-like tunnelling between branches, on forces from r²SCAN+rVV10", "program": "The DFT code, phono3py 4.13 and FourPhonon 1.3, with our own scripts for the force constants", "known_error": "In our test of r²SCAN near 300 K on 44 crystals that are bonded in three dimensions, it lay typically 13% above single crystals' measured values and 50% above polycrystals', and one in ten was off by a factor of 2."}, "notes": ["Se and S are ordered here on sites with like surroundings, over which a real sample may mix them at random. The conductivity is the ordered model's. Scattering by disorder is left out, so the disordered alloy's may be several times lower, above all where it mixes unlike masses.", "The conductivity is a mean over directions, for the perfect lattice as it is at 0 K, whether or not that survives to this temperature.", "The force constants were fitted to the forces in 128 randomly displaced supercells, with Born charges found by perturbation theory with r²SCAN.", "The strongest bonds set the cubic forces' share, which says little of a loosely held atom.", "The carriers' medians are weighted by the heat that each mode carries, and that of the free path needn't be the product of the other two. These medians follow whichever modes still carry the heat, so more scattering can raise them.", "Branches are counted from the lowest at each wavevector.", "The phonons' mesh has 990 wavevectors, and a listed mode's share of the heat is that of all its equivalent wavevectors together. The modes nearest Γ also stand for the longer waves that the mesh misses, so their shares, and those of the lowest frequencies, depend on the mesh. The four-phonon rates are sampled at random, so the lifetime and share of a mode that is scattered mostly that way can be far off.", "Tunnelling between branches is in the conductivity, and is left out of the shares of the heat and of the medians.", "An element's sites are numbered in the order in which the structure lists them.", "Wavevectors q are in the reciprocal axes of the conventional cell.", "The remaining notes are on the crystal's structure and ground state.", "The gap in r²SCAN+rVV10 is typically 20 to 30% too narrow, by our tests."], "structure": {"cell": {"a": 4.64, "b": 6.57, "c": 23.216}, "sites": [["Ba", "2a", 0, 0, 0], ["Ba", "4i", 0, 0, 0.2007], ["Ba", "4i", 0, 0, 0.4036], ["Se", "4j", 0.5, 0, 0.0996], ["Se", "4j", 0.5, 0, 0.3016], ["S", "2d", 0.5, 0, 0.5]], "relaxed_in": "r²SCAN+rVV10", "starting_structure": "a calculated one from the Alexandria database"}, "values": {"conductivity_W_per_m_K": 2.7, "conductivity_by_axis_W_per_m_K": {"a": 2.9, "b": 2.8, "c": 2.4}, "isotopically_pure_conductivity_W_per_m_K": 2.7, "conductivity_in_100_nm_grains_W_per_m_K": 2.0, "conductivity_by_axis_within_one_100_nm_grain_W_per_m_K": {"a": 2.1, "b": 2.1, "c": 1.7}, "frequency_below_which_heat_is_carried_in_100_nm_grains_cm-1": {"50%": 55, "90%": 94}, "percent_of_heat_by_the_lowest_three_branches_in_100_nm_grains": 50, "lattice_thermal_diffusivity_mm2_per_s": 2.3, "isochoric_heat_capacity_MJ_per_m3_K": 1.16, "heat_carriers": {"median_free_path_nm": 18, "median_speed_km_per_s": 1.8, "median_lifetime_ps": 9.9, "percent_of_heat_capacity_that_carries_half_the_heat": 2.6}, "frequency_below_which_heat_is_carried_cm-1": {"50%": 44, "90%": 89}, "percent_of_heat_by_frequency_cm-1": {"0 to 10": 8, "10 to 20": 15, "20 to 30": 12, "30 to 40": 10, "40 to 50": 11, "50 to 60": 12, "60 to 70": 10, "70 to 80": 6, "80 to 90": 5, "90 to 100": 5, "over 100": 5}, "percent_of_heat_by_branch": {"1": 33, "2": 17, "3": 13, "4": 7, "5": 4, "6": 4, "7 to 30": 23}, "modes_that_carry_the_most_heat": [{"branch": 1, "at": "q = (1/15, 1/11, 1/3)", "equivalent_wavevectors": 8, "frequency_cm-1": 15, "speed_km_per_s": 1.8, "lifetime_ps": 180, "percent_of_heat": 3.2}, {"branch": 1, "at": "q = (1/15, 0, 0)", "equivalent_wavevectors": 2, "frequency_cm-1": 9, "speed_km_per_s": 1.9, "lifetime_ps": 400, "percent_of_heat": 2.5}, {"branch": 1, "at": "q = (1/15, 0, 1/3)", "equivalent_wavevectors": 4, "frequency_cm-1": 12, "speed_km_per_s": 1.8, "lifetime_ps": 240, "percent_of_heat": 2.4}, {"branch": 2, "at": "q = (1/15, 0, 1/3)", "equivalent_wavevectors": 4, "frequency_cm-1": 12, "speed_km_per_s": 1.8, "lifetime_ps": 220, "percent_of_heat": 2.2}, {"branch": 2, "at": "q = (0, 1/11, 0)", "equivalent_wavevectors": 2, "frequency_cm-1": 8, "speed_km_per_s": 1.8, "lifetime_ps": 340, "percent_of_heat": 1.9}, {"branch": 1, "at": "q = (0, 1/11, 0)", "equivalent_wavevectors": 2, "frequency_cm-1": 8, "speed_km_per_s": 1.8, "lifetime_ps": 340, "percent_of_heat": 1.9}, {"branch": 1, "at": "q = (0, 0, 1/3)", "equivalent_wavevectors": 2, "frequency_cm-1": 9, "speed_km_per_s": 1.8, "lifetime_ps": 300, "percent_of_heat": 1.8}, {"branch": 1, "at": "q = (1/15, 2/11, 1/3)", "equivalent_wavevectors": 8, "frequency_cm-1": 21, "speed_km_per_s": 1.8, "lifetime_ps": 96, "percent_of_heat": 1.4}], "heat_capacity_weighted_anharmonic_linewidth_percent_of_frequency": 3.7, "that_linewidth_without_four_phonon_scattering_percent": 2.0, "cubic_forces_at_classical_thermal_displacements_percent_of_harmonic": 28, "four_phonon_percent_of_heat_carrying_phonons_scattering": 17, "tunnelling_percent_of_conductivity": 10}, "ground_state": {"method": "r²SCAN+rVV10", "program": "dft", "energy_above_hull_meV_per_atom": 4, "magnetic_order": "none"}, "notes_on_the_results": {"notes": ["The conductivity would be 24% higher without four-phonon scattering, and 1% lower in the relaxation-time approximation.", "Our own correction for the longest sound waves, which phono3py's mesh samples poorly, gives 8% of the conductivity.", "The grains' walls are taken to scatter every phonon. The conductivity in grains includes 0.27 W/(m K) of tunnelling, which was calculated again with the walls' scattering added to the modes' widths. The values by axis within one grain include tunnelling.", "Tunnelling isn't calculated again for the mean values without four-phonon scattering and with one isotope of each element, but is held at 0.27 W/(m K).", "By the fitted force constants, the lowest optical mode at Γ is 51 cm⁻¹, moving the atoms mostly along b, with 64% of its kinetic energy on Ba (46% on Ba3 and 17% on Ba2) and 36% on Se (26% on Se1 and 10% on Se2); and the lowest mode of the waves that double the cell, at the zone-boundary point q = (0, 0, 1), is 26 cm⁻¹, moving the atoms mostly along b, with 64% of its kinetic energy on Ba (47% on Ba2 and 16% on Ba3) and 36% on Se (26% on Se2 and 10% on Se1). Under 40 cm⁻¹ the fit can be off by tens of cm⁻¹, and can hide a weak instability. A mode can be low because its atoms are heavy, so these shares needn't show which atom is held most loosely.", "A separate calculation of its harmonic spectrum, by frozen waves, found no imaginary mode at its own wavevectors."]}, "run_times": {"this_property": ["Drawing of randomly displaced supercells: 1 s on 4 vCPUs (Intel Xeon).", "r²SCAN+rVV10 single point, 132 runs: from 6 s to 25 s (both of those: 30 atoms, 2×2×2 k-mesh) on 16 vCPUs, summing to 33 min.", "r²SCAN DFPT permittivity and Born charges with their ground state (10 atoms, 40 k-points, further k-points of its own for the field's response): 21 s on 16 vCPUs (AMD EPYC).", "phono3py and FourPhonon, phonon Boltzmann transport with three-phonon scattering and randomly sampled four-phonon processes, after a fit of force constants to given forces (10 atoms, 990 three-phonon q-points): 7.5 min on 16 vCPUs (Intel Xeon).", "Together these used 11 vCPU-hours."]}}